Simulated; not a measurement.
{"formula": "C12H12BiI3N2", "space_group": "P-1", "property": "band gap", "method": {"name": "HSE06, without phonons or spin–orbit coupling, but for the values that name the coupling", "program": "dft", "known_error": "In our tests on 56 compounds of Tl, Pb or Bi, HSE06 without spin–orbit coupling missed the measured gap by 0.5 eV on average, and was usually too wide."}, "notes": ["The change that spin–orbit coupling makes to the gap is from HSE06 made self-consistent with it.", "HSE06's band edges weren't searched for again with the coupling, so its gap with that may really be narrower.", "In our tests on 16 gaps under 4 eV, HSE06 with the coupling was 0.2 eV narrower than measured on average, and it can be 1 eV narrower in an ionic crystal.", "Coordinates of k are in the reciprocal axes of the conventional cell."], "caution": "The crystal's structure or ground state is in some doubt; see the notes after the results.", "values": {"band_gap_eV": 3.3, "gap_type": "direct", "valence_top_at": "zone-boundary point k = (0.5, −0.5, 0)", "conduction_bottom_at": "zone-boundary point k = (0.5, −0.5, 0)", "least_direct_gap_eV": 3.3, "band_gap_with_spin_orbit_eV": 2.72, "gap_type_with_spin_orbit": "indirect", "least_direct_gap_with_spin_orbit_eV": 2.78}, "structure": {"cell": {"a": 9.194, "b": 9.843, "c": 10.822, "alpha": 67.88, "beta": 71.73, "gamma": 83.58}, "sites": [["N", "2i", 0.1224, 0.142, 0.1962], ["N", "2i", 0.2683, 0.2307, 0.7271], ["H", "2i", 0.0062, 0.6812, 0.8864], ["H", "2i", 0.1146, 0.4013, 0.6969], ["H", "2i", 0.1709, 0.5054, 0.0928], ["H", "2i", 0.2626, 0.9789, 0.2807], ["H", "2i", 0.2952, 0.5885, 0.6666], ["H", "2i", 0.2907, 0.4943, 0.3553], ["H", "2i", 0.3671, 0.7502, 0.2788], ["H", "2i", 0.4233, 0.5581, 0.0999], ["H", "2i", 0.4368, 0.0747, 0.7519], ["H", "2i", 0.4221, 0.3502, 0.3933], ["H", "2i", 0.4467, 0.5871, 0.8604], ["H", "2i", 0.4511, 0.1507, 0.2663], ["C", "2i", 0.0975, 0.2865, 0.145], ["C", "2i", 0.1965, 0.3895, 0.1336], ["C", "2i", 0.23, 0.3717, 0.7035], ["C", "2i", 0.248, 0.0966, 0.2374], ["C", "2i", 0.3272, 0.3432, 0.1774], ["C", "2i", 0.3317, 0.4756, 0.686], ["C", "2i", 0.3522, 0.1928, 0.2294], ["C", "2i", 0.4105, 0.1896, 0.7332], ["C", "2i", 0.4081, 0.459, 0.3187], ["C", "2i", 0.4353, 0.4487, 0.174], ["C", "2i", 0.4802, 0.4341, 0.6925], ["C", "2i", 0.4814, 0.7128, 0.2835], ["Bi", "2i", 0.0714, 0.0459, 0.7656], ["I", "2i", 0.0173, 0.7321, 0.4686], ["I", "2i", 0.1935, 0.8338, 0.0251], ["I", "2i", 0.3007, 0.9038, 0.599]], "relaxed_in": "r²SCAN+rVV10", "starting_structure": "a measured one from the Crystallography Open Database"}, "ground_state": {"method": "r²SCAN+rVV10", "program": "dft", "energy_above_hull_meV_per_atom": 170, "band_gap_eV": 2.67, "band_gap_with_spin_orbit_eV": 2.26, "magnetic_order": "none"}, "notes_on_the_results": {"notes": ["The remaining notes are on the crystal's structure and ground state.", "The ground state's band edges weren't searched for again with spin–orbit coupling, so its gap with that may be too wide."]}, "run_times": {"this_property": ["HSE06 single point with band energies, 2 runs (60 atoms): 33 s (6 k-points, bands at 2 k-points) and 37 s (8 k-points, bands at 4 k-points) on 32 vCPUs (AMD EPYC).", "HSE06+SOC single point with band energies (60 atoms, 6 k-points, bands at 2 k-points): 2.5 min on 32 vCPUs (AMD EPYC).", "Together these used 1.9 vCPU-hours."]}}